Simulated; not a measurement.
{"formula": "SrLa2Al2O7", "space_group": "I4/mmm", "property": "surface energy and band edges", "of": {"face": "(0 0 1)", "termination": "O, with La at 0.43 Å beneath it as cut"}, "method": {"name": "r²SCAN on a slab, with HSE06 for the band edges that are marked so", "program": "dft", "known_error": "In our tests on ten faces, ionisation energies were on average 0.4 eV off in HSE06 and 0.8 in r²SCAN, and up to 1.1 and 1.7 too low (MgO), and seven faces' affinities 0.3 and 0.4 eV off on average, and up to 0.9 and 1.2; the surface energy is untested."}, "notes": ["The cut breaks 14.2 La–O (2.45 Å) bonds per nm², for the two new faces together.", "The slab is bare and stoichiometric. A learned potential (PET-OMat) chose its cut and starting positions, from which r²SCAN relaxed it, with its middle held. A reconstruction may have been missed.", "The remaining notes are on the crystal's structure and ground state.", "The gap in r²SCAN is typically 20 to 30% too narrow, by our tests."], "values": {"surface_energy_J_per_m2": 0.98, "ionisation_energy_eV": 4.25, "electron_affinity_eV": 0.94, "ionisation_energy_hse06_eV": 4.84, "electron_affinity_hse06_eV": 0.46, "gap_at_face_eV": 3.31, "tensile_surface_stress_averaged_over_directions_N_per_m": 2.5, "outer_atoms_move_out_from_slab_middle_A": {"O": -0.12}}, "structure": {"cell": {"a": 3.751, "c": 20.582}, "sites": [["Sr", "2a", 0, 0, 0], ["La", "4e", 0, 0, 0.1801], ["Al", "4e", 0, 0, 0.4107], ["O", "2b", 0, 0, 0.5], ["O", "4e", 0, 0, 0.2992], ["O", "8g", 0, 0.5, 0.099]], "relaxed_in": "r²SCAN", "starting_structure": "a calculated one from the Materials Project", "slab": {"atoms": 36, "thickness_A": 30.9, "surface_cell": {"a": 3.75, "b": 3.75, "gamma": 90.0}}}, "ground_state": {"method": "r²SCAN", "program": "dft", "energy_above_hull_meV_per_atom": 8, "magnetic_order": "none"}, "run_times": {"this_property": ["The learned potential PET-OMat, first guess at the structure, which DFT may not use (12 atoms): 14 s on 4 vCPUs (Intel Xeon).", "The learned potential PET-OMat, screening and relaxations of candidate slabs, 3 runs (at most 128 atoms): from 82 s (1 face) to 9.1 min (13 faces) on 16 vCPUs (AMD EPYC), summing to 13 min.", "r²SCAN relaxation in a fixed cell, 2 runs (25 k-points, cell with vacuum, 4 steps): 9 s (24 atoms) and 43 s (36 atoms) on 4 vCPUs (Intel Xeon).", "r²SCAN single point, 3 runs: from 9 s (12 atoms, 108 k-points) to 28 s (24 atoms, 36 k-points, cell with vacuum) on 4 vCPUs, summing to 58 s.", "r²SCAN single point with band energies, 2 runs: 5 s (12 atoms, 49 k-points, bands at 1 k-point) and 38 s (36 atoms, 36 k-points, bands at 23 k-points, cell with vacuum) on 4 vCPUs.", "HSE06 single point with band energies (12 atoms, 49 k-points, bands at 4 k-points): 9 s on 16 vCPUs (AMD EPYC).", "r²SCAN single point, 6 runs: from 12 s (12 atoms, 84 k-points) to 34 s (36 atoms, 8 k-points, cell with vacuum) on 4 vCPUs (AMD EPYC), summing to 2.2 min.", "r²SCAN single point, 8 runs (cell with vacuum): from 17 s (72 atoms, 4 k-points) to 61 s (144 atoms, 6 k-points) on 16 vCPUs (AMD EPYC), summing to 4.0 min.", "HSE06 single point, 4 runs (cell with vacuum): from 21 s (24 atoms, 16 k-points) to 2.3 min (96 atoms, 4 k-points) on 16 vCPUs (AMD EPYC), summing to 5.3 min.", "r²SCAN relaxation in a fixed cell, 6 runs (cell with vacuum): from 19 s (36 atoms, 10 k-points, 6 steps) to 1.8 min (144 atoms, 6 k-points, 8 steps) on 16 vCPUs (AMD EPYC), summing to 5.8 min.", "r²SCAN single point with band energies, 3 runs (cell with vacuum): from 40 s (60 atoms, 12 k-points, bands at 24 k-points) to 2.6 min (144 atoms, 6 k-points, bands at 17 k-points) on 16 vCPUs (AMD EPYC), summing to 4.8 min.", "Together these used 9.2 vCPU-hours.", "These runs were for 4 cuts of its faces together."]}}